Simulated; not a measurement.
{"formula": "Sr2BiV3O11", "space_group": "P-1", "property": "point defect", "of": {"defect": "La on Sr's site", "site": ["Sr", "2i", 0.147, 0.2543, 0.4761]}, "method": {"name": "r²SCAN supercell at one k-point, searched from several starting structures in PBEsol, corrected for its size, and set against HSE06's band edges", "program": "VASP 6.6.1, with our DFT code for the band edges and the permittivity, and pydefect 0.10.1 for the correction"}, "notes": ["Charges from +1 to −1 were calculated, in a supercell of 68 atoms whose images lie 9.7 Å apart. There, at one mean-value k-point, away from Γ, VASP relaxed twelve defect structures with PBEsol, and then, with r²SCAN, the best at each charge that the defect held. A relaxation stops, often at its first step in the second functional, once it is predicted to gain under 4 meV more in the first or 8 meV in the second, and that gain is counted. One that runs out of steps may have up to 50 meV left. The size correction (after Kumagai and Oba) uses a static permittivity of 12.8 to 20.0 by axis. Of two sites it is on the one that is lowest at a charge of +1, by 0.11 eV in PBEsol. Its other charges were started only there, and on another site its levels may differ.", "Only the nearest neighbours are listed, so longer bonds may be left out. In such a compound of Bi and V, HSE06's gap may be too wide as well as too narrow, and the levels' depths err with it. The edges' error also passes into the formation energies of charged states, and of those with a shallow or localised carrier."], "caution": "Some of these results are doubtful; see the notes after them.", "values": {"host_band_gap_eV": 4.05, "stable_charges": [1, 0], "further_charges_may_be_stable": true, "transition_levels": [{"charges": "+1/0", "above_valence_band_eV": 2.96, "below_conduction_band_eV": 1.09, "kind": "electron localised at the defect"}], "formation_energy_with_fermi_level_at_valence_band_top_eV": {"+1": -2.54, "0": 0.42}, "formation_energy_with_fermi_level_in_mid_gap_eV": -0.51, "growth_for_these_energies": {"favours_the_defect": "most", "chemical_potentials_from_elements_at_0_K_eV": {"La": -7.02, "Sr": -5.19}, "in_equilibrium_with": ["elemental Bi", "solid BiVO₄ from the Materials Project", "solid V₅O₉", "solid LaVO₄ from the Materials Project"]}, "unpaired_electrons": {"+1": 0, "0": 1}, "capture_of_a_carrier": {"charge_before": 0, "captures": "hole", "zero_phonon_line_eV": 2.96, "relaxation_energy_eV": 1.01, "mean_phonon_energy_meV": 72, "huang_rhys_factor": 14.0, "classical_barrier_to_nonradiative_capture_eV": 0.93, "emission_peak_if_radiative_eV": 1.94, "emission_width_at_300_K_eV": 0.68}}, "structure": {"cell": {"a": 6.984, "b": 7.009, "c": 10.225, "alpha": 98.87, "beta": 95.76, "gamma": 92.54}, "sites": [["Sr", "2i", 0.147, 0.2543, 0.4761], ["Sr", "2i", 0.1583, 0.6079, 0.8646], ["Bi", "2i", 0.3468, 0.076, 0.1406], ["V", "2i", 0.1392, 0.1114, 0.8351], ["V", "2i", 0.3423, 0.7634, 0.5391], ["V", "2i", 0.3683, 0.5769, 0.237], ["O", "2i", 0.0451, 0.0578, 0.2327], ["O", "2i", 0.084, 0.2584, 0.9726], ["O", "2i", 0.1634, 0.4655, 0.2633], ["O", "2i", 0.1861, 0.9139, 0.489], ["O", "2i", 0.2002, 0.2576, 0.7301], ["O", "2i", 0.1998, 0.6041, 0.5986], ["O", "2i", 0.3276, 0.7493, 0.1375], ["O", "2i", 0.3285, 0.9719, 0.8927], ["O", "2i", 0.4686, 0.1264, 0.3506], ["O", "2i", 0.4734, 0.6596, 0.4055], ["O", "2i", 0.4926, 0.4026, 0.1561]], "relaxed_in": "r²SCAN", "starting_structure": "a calculated one from the Materials Project"}, "ground_state": {"method": "r²SCAN", "program": "our DFT code", "energy_above_hull_meV_per_atom": 0, "magnetic_order": "none"}, "notes_on_the_results": {"notes": ["Aligned by the mean electrostatic potential, HSE06's valence-band top lies 0.52 eV below r²SCAN's, and its conduction-band bottom 0.50 eV above r²SCAN's, whose gap is 3.03 eV with the supercell's settings. These values leave out spin–orbit coupling, which narrows the ground state's gap by 0.09 eV. Unless it is said below, a deep level stays put while those edges move, so its depth changes by that edge's shift.", "At the level (+1/0) the electron is localised on a single V (one with 4 O neighbours). Its energy is taken from the orbital that it fills, in the distorted cell with that orbital empty, since r²SCAN would spread it out, and moves with the conduction-band bottom from r²SCAN to HSE06. It isn't known whether the defect can turn negative, since no starting structure put a second electron into the first one's distortion.", "At a charge of +1, it has 9 O at 2.38 to 2.76 Å, where Sr had 9 O at 2.44 to 2.82 Å. At a charge of 0 the defect has the localised electron. 78% of its orbital is on one V. The V's 4 bonds to O, of 1.66 to 1.81 Å, lengthen by between 0.01 and 0.13 Å.", "At a charge of 0 the defect can capture a hole from the valence-band top, which frees 2.96 eV. The atoms then move, by 2.5 amu^½ Å in mass-weighted distance, and give 1.01 eV to phonons, so the emission peaks at 1.94 eV. Of that relaxation, 0.33 eV is the correction for the cell's size, mostly for the ions' polarisation beyond it. The motion and its forces are only those within the cell. By the forces that set off that motion, the phonons' mean energy is 72 meV, and so the Huang–Rhys factor is 14. That makes the band 0.64 eV wide at half its height in the cold, and 0.68 eV at 300 K. The two states' parabolas cross 0.93 eV up, which is the classical barrier to capture without light. Any error in HSE06's gap passes into these energies. Stiff modes rule the phonons' mean energy, so the Huang–Rhys factor is a lower bound. The hole is taken from its band's edge, though by this method it first traps itself in this crystal, by 0.57 eV, which would lower the zero-phonon line by as much. In our tests in GaN, this method's emission peaks were 0.15 to 0.9 eV too low.", "Where La has a partly filled d or f shell, its levels are less sure, since r²SCAN misplaces such a shell. At a charge of −1 the extra electrons spread widely from each of the search's usual starting structures that settled in PBEsol, whose conduction band lies too low. So four distorted starting structures were relaxed again at a k-point where that band lies 0.12 eV higher. None gave a settled structure with those electrons localised in the gap. A DX centre isn't ruled out.", "These further numbers aren't settled. A state at a charge of −1 isn't counted, since this method can't put a further, loosely held electron on the same footing as the trapped first one. If it is counted, then by r²SCAN's own states, at +1, 0 and −1, without the trapped one, (+1/−1) lies 0.47 eV below the conduction-band bottom. A carrier in a wide orbital is counted from its band edge there, and moves with it from r²SCAN to HSE06. The energy of so spread an electron depends on the cell. At its one k-point, the perfect crystal's lowest empty level lies 0.00 eV above the conduction-band bottom.", "By this method an electron also traps itself in the perfect crystal, by 0.73 eV, so no more than the rest of its depth binds it to the defect.", "O₂ is taken as no richer than at 1000 K and 1 bar, and all else is at 0 K. With the Fermi level less than 2.54 eV above the valence-band top its energy is below zero, so it would form until it had pushed the Fermi level back.", "The remaining notes are on the crystal's structure and ground state.", "Without spin–orbit coupling, a wide gap in r²SCAN of an oxide of Bi is typically within about 10% of the measured edge of absorption."], "on_the_method": {"known_error": "Twenty donors' levels were 0.15 eV from measured ones on average, but the seven deeper than 0.1 eV were 0.4 off and the worst 1.4; formation energies were 0.5 eV off for Schottky and Frenkel pairs, nearly all in halides, and a like calculation of neutral oxygen vacancies was 0.8 eV off."}}, "run_times": {"this_property": ["Our DFT code, r²SCAN single point (34 atoms, 24 k-points): 10 s on 16 vCPUs (AMD EPYC).", "Our DFT code, HSE06 single point with band energies (34 atoms, 12 k-points, bands at 2 k-points): 3.6 min on 16 vCPUs (AMD EPYC).", "Our DFT code, r²SCAN single point with band energies (34 atoms, 40 k-points, bands at 4 k-points): 15 s on 16 vCPUs (AMD EPYC).", "Our DFT code, r²SCAN DFPT Γ-point phonons, permittivity and Born charges with their ground state (34 atoms, 24 k-points, further k-points of its own for the field's response): 2.3 min on 16 vCPUs (Intel Xeon).", "pydefect, finite-size charge corrections, 21 runs: 2 to 4 s each on 4 vCPUs (AMD EPYC), summing to 52 s.", "Its runs, timed or not, include those on the perfect crystal, and any on an element, but not those behind its hull of competing phases."]}}